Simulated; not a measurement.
{"series": "Guests making the same hops into vacancies of amorphous W₄N, in which only the guest changes", "guest": "Ag", "host": "amorphous W₄N", "what": "One Ag atom on a site of W, hopping into a vacancy of that site's element beside it. A real glass needn't diffuse by vacancies, which can close up, above all when it's warm.", "method": "Plane-wave PAW DFT in our DFT code, in neutral cells at the host's own lattice, with a Gaussian smearing of 0.1 eV and no vibrational terms. r²SCAN relaxed the atoms to about 0.025 eV/Å, and ran climbing-image elastic bands to 0.06, at the one k-point (¼, ¼, ¼) and without the program's default test that a top has only one unstable direction. Its energies are single points with a search for lower electronic states, on a shifted 2×2×2 mesh, with a smooth cutoff centred on 510 eV, and are extrapolated to no smearing. PBEsol and RPBE have the same structures, scaled to the host's volume in that functional, with no relaxation or search of their own, so a very low barrier can come out negative. They start from r²SCAN's state, or for a foreign guest from V to Ni afresh, with a moment on it.", "search": "The learned potential PET-MAD-S 1.6 tried 24 random vacancies, each with up to three of its nearest like atoms. 24 stayed open at both ends of a hop with a barrier, and each took its easiest such hop. r²SCAN ran 12 of them for the host's own atom, and these are among those that it confirmed. So they aren't a fair sample of all its sites, and probably favour that atom over a guest. A guest starts from that atom's band. The potential also relaxed three bowed paths for it, and r²SCAN ran the lowest that went another way, if that was about as low. Other neighbours' hops, and the vacancy's way back round the guest, weren't tried.", "definitions": "The substitution energy is that of exchanging a host atom for the guest, with both elements as reservoirs. It and the binding count from any lower state to which the host relaxed once its atom was put back (host_settled_by_eV). A vacancy's formation energy is against its own element too. The binding is positive where the guest makes the vacancy cheaper to form. The barrier is the path's top over its start. The activation over the host's own atom is the guest's barrier, less that atom's on the same hop and less the binding. An element's reference is its crystal, relaxed in each functional: face-centred cubic Ag; body-centred cubic W. A rate is (kT/h) exp(−barrier/kT), with that prefactor assumed, for a guest that is already at the start. It ignores the hop back, and so is no rate of diffusion. Neighbours lie within 0.45 Å of the sum of the two covalent radii. Charges and volumes are Bader's, and are null where the program warned of unstable basins at or beside the guest, and for Be, whose charges proved erratic. Moments are Hirshfeld's, and in a host that is otherwise no magnet a small one on the cell alone may be an artefact. atoms_near lists those within 3.6 Å of the guest, by their x, y and z from it in Å. band is at the one k-point, and gives each image's distance of the guest from its start in Å, and its energy in eV. Of the other bands, an unfinished one was usually stopped as too high, so its top is no saddle, and one to no well ends under 0.05 eV below its top. band's_warnings are the program's own codes. estimated_change_at_a_relaxed_volume_eV comes from the pressures and the bulk modulus, and isn't included in any value.", "lab_check": "This sort of host hasn't been checked. In metallic glasses, changes between guests in the main method's mean activation over the host's own atom missed those in measured activation energies of diffusion by 105% of their size.", "known_errors": "Sites differ, and one guest's barriers in one host scatter by a median 60% of their mean. A missed path leaves a barrier too high. Twice as many bowed paths from another seed moved 48 barriers by a mean of 0.000 eV (0.0% of their mean size). Going from the one k-point to the mesh moved 1309 barriers of voids and vacancies by a mean of 0.05 eV (5% of their mean size), and a 3×3×3 mesh then moved 16 voids' barriers by a mean of 0.02 eV (1% of their mean size). VASP's r²SCAN, on the same structures, differed from 23 barriers by a mean of 0.005 eV (0.5% of their mean size). The test of a top's order left 13 voids' barriers unchanged, 12 of them in metallic glasses. Three more, in trial cells of nitrides, gave no comparison, as the repeat found a lower start. No larger cell was tried.", "the_host": {"cells": "3 periodic cells with no surface, chosen from four or five for a low energy and no strong Bragg peak, though so small a cell can be partly ordered or demixed. Learned potentials quenched them from the melt (NEP89, under 1 GPa, at about 200 and 600 K/ps; PET-MAD-S 1.6 at about 1000 K/ps), with springs to keep hot anions from pairing. The learned PET-MAD-S 1.6 annealed each briefly and kept whichever of 550 or more local disturbances, swaps of unlike atoms among them, lowered it, and r²SCAN relaxed it to about zero stress. Such a glass can still settle further, and a deposited film can be more porous, less pure or crystalline.", "atoms_in_a_cell": {"N": 20, "W": 80}, "in_r²SCAN_without_spin": {"density_g_cm3": 17.42, "one_cell's_rough_bulk_modulus_GPa": 300, "states_at_the_Fermi_level_per_eV_and_atom": 0.53, "mean_Bader_charges_e": {"N": -1.56, "W": 0.39}}}, "over_the_hops": {"on_W_sites": {"substitution_energy_eV": {"count": 4, "mean": {"r²SCAN": 1.74, "PBEsol": 1.56, "RPBE": 1.73}, "r²SCAN's_range": [1.0, 2.34], "r²SCAN's_standard_error": 0.3, "methods'_agreement_beyond_0.05_eV": {"on_each_member's_sign": {"agree": 4, "disagree": 0}, "on_each_pair's_order": {"agree": 6, "disagree": 0}}}, "binding_to_the_vacancy_eV": {"count": 2, "mean": {"r²SCAN": 0.43, "PBEsol": 0.41, "RPBE": 0.47}, "r²SCAN's_range": [0.19, 0.67], "r²SCAN's_standard_error": 0.24, "methods'_agreement_beyond_0.05_eV": {"on_each_member's_sign": {"agree": 2, "disagree": 0}, "on_each_pair's_order": {"agree": 1, "disagree": 0}}}, "barrier_eV": {"count": 2, "mean": {"r²SCAN": 0.24, "PBEsol": 0.23, "RPBE": 0.2}, "r²SCAN's_range": [0.3], "r²SCAN's_standard_error": 0.06, "methods'_agreement_beyond_0.05_eV": {"on_each_member's_sign": {"agree": 2, "disagree": 0}, "on_each_pair's_order": {"agree": 1, "disagree": 0}}}, "activation_over_the_host's_own_atom_eV": {"count": 2, "mean": {"r²SCAN": -1.13, "PBEsol": -1.01, "RPBE": -1.15}, "r²SCAN's_range": [-1.38, -0.89], "r²SCAN's_standard_error": 0.25, "methods'_agreement_beyond_0.05_eV": {"on_each_member's_sign": {"agree": 2, "disagree": 0}, "on_each_pair's_order": {"agree": 1, "disagree": 0}}}}}, "hops": [{"hop": 1, "cell": 1, "between_sites_of": "W", "barrier_eV": {"r²SCAN": 0.3, "PBEsol": 0.36, "RPBE": 0.25}, "end_over_start_eV": {"r²SCAN": -0.68, "PBEsol": -0.67, "RPBE": -0.65}, "substitution_energy_eV": {"r²SCAN": 2.12, "PBEsol": 1.85, "RPBE": 2.09}, "binding_to_the_vacancy_eV": {"r²SCAN": 0.19, "PBEsol": 0.17, "RPBE": 0.21}, "activation_over_the_host's_own_atom_eV": {"r²SCAN": -1.38, "PBEsol": -1.18, "RPBE": -1.36}, "barrier_of_the_host's_own_atom_eV": {"r²SCAN": 1.49, "PBEsol": 1.36, "RPBE": 1.4}, "vacancy's_formation_energy_with_no_guest_eV": {"r²SCAN": 2.78, "PBEsol": 2.84, "RPBE": 2.61}, "log10_of_the_hop's_rate_per_s": {"100 °C": {"r²SCAN": 8.8, "PBEsol": 8.1, "RPBE": 9.5, "spread": 1.4}, "400 °C": {"r²SCAN": 10.9, "PBEsol": 10.5, "RPBE": 11.3, "spread": 0.8}}, "in_r²SCAN": {"with_no_vacancy": {"distance_from_the_site_Å": 0.1, "neighbours": {"W": {"count": 12, "shortest_Å": 2.6, "mean_Å": 2.82}}, "charge_e": -0.63, "volume_Å³": 15.3, "moment_μB": 0.0}, "at_the_start": {"neighbours": {"W": {"count": 11, "shortest_Å": 2.58, "mean_Å": 2.87}}, "charge_e": -0.52, "volume_Å³": 16.8, "moment_μB": 0.0, "atoms_near": "W -1.42 -1.61 1.43; W 2.65 0.14 0.54; W 1.59 1.45 -1.71; W -0.62 -0.21 -2.68; W 0.64 0.14 2.75; W -0.79 2.47 -1.14; W -2.75 -0.40 -0.73; W 1.14 2.47 1.10; W 1.95 -1.56 -1.60; W -0.64 -2.61 -1.32; W 1.80 -2.10 1.81"}, "at_the_top": {"neighbours": {"W": {"count": 10, "shortest_Å": 2.62, "mean_Å": 2.95}}, "charge_e": -0.37, "volume_Å³": 17.2, "moment_μB": 0.0, "atoms_near": "W -0.80 -2.25 1.06; W -0.32 2.12 -1.58; W 1.63 2.01 0.88; W -2.32 -1.23 -1.03; W 1.23 -0.49 2.50; W 1.96 0.85 -1.95; W -0.14 -0.79 -2.86; W 2.95 -0.43 0.21; W -3.12 1.59 -0.30; W -0.80 3.30 0.92; W -3.24 -0.46 1.34"}, "moving_most_across_the_top": "the guest", "at_the_end": {"neighbours": {"W": {"count": 11, "shortest_Å": 2.72, "mean_Å": 2.83}}, "charge_e": -0.65, "volume_Å³": 16.8, "moment_μB": 0.0}, "jump_Å": 2.17, "neighbours_left_behind": 6, "other_atoms_that_moved_over_1_Å": [], "band": [[0.0, 0.0], [0.0, 0.0], [0.1, 0.03], [0.8], [1.8, -0.52], [2.2, -0.84], [2.2, -0.8]], "band's_warnings": ["neb_end_point"], "moved_with_spin": false, "rise_in_the_cell's_pressure_from_start_to_top_GPa": 0.04, "estimated_change_at_a_relaxed_volume_eV": {"barrier": 0.0}}}, {"hop": 2, "cell": 1, "between_sites_of": "W", "no_barrier": "From both sites the guest relaxed to within 1 Å of one place, so it makes no hop between them.", "no_binding": "The guest's places with and without the vacancy are 2.6 Å apart, so the difference between two sites would count as binding.", "doubts": ["At the start, the guest lies over 1 Å from its place in the hop of the host's own atom."], "substitution_energy_eV": {"r²SCAN": 2.34, "PBEsol": 2.25, "RPBE": 2.26}, "barrier_of_the_host's_own_atom_eV": {"r²SCAN": 0.72, "PBEsol": 0.54, "RPBE": 0.64}, "vacancy's_formation_energy_with_no_guest_eV": {"r²SCAN": 2.78, "PBEsol": 2.98, "RPBE": 2.64}, "in_r²SCAN": {"with_no_vacancy": {"distance_from_the_site_Å": 0.4, "neighbours": {"N": {"count": 2, "shortest_Å": 2.4, "mean_Å": 2.41}, "W": {"count": 11, "shortest_Å": 2.63, "mean_Å": 2.95}}, "charge_e": -0.29, "volume_Å³": 15.6, "moment_μB": 0.0}, "at_the_start": {"neighbours": {"W": {"count": 12, "shortest_Å": 2.74, "mean_Å": 2.99}}, "charge_e": -0.37, "volume_Å³": 17.6, "moment_μB": 0.0, "atoms_near": "W 2.56 -0.84 -0.54; W -1.40 2.39 0.08; W -0.48 -1.09 2.60; W -2.63 -0.06 1.30; W 1.17 -2.51 1.03; W -0.25 1.64 2.49; N -0.95 0.55 -2.79; W 1.66 2.39 0.75; W 0.86 -0.18 -2.89; W 0.31 -2.62 -1.54; W -1.65 -2.62 0.54; W 2.16 0.07 2.33; W 1.86 1.90 -1.77; N -1.77 -2.52 -1.55"}}}, {"hop": 3, "cell": 2, "between_sites_of": "W", "barrier_eV": {"PBEsol": 0.11, "RPBE": 0.14}, "end_over_start_eV": {"r²SCAN": -0.04, "RPBE": -0.02}, "substitution_energy_eV": {"r²SCAN": 1.51, "PBEsol": 1.41, "RPBE": 1.54}, "binding_to_the_vacancy_eV": {"r²SCAN": 0.67, "PBEsol": 0.66, "RPBE": 0.72}, "activation_over_the_host's_own_atom_eV": {"r²SCAN": -0.89, "PBEsol": -0.85, "RPBE": -0.95}, "barrier_of_the_host's_own_atom_eV": {"r²SCAN": 0.39, "PBEsol": 0.3, "RPBE": 0.37}, "vacancy's_formation_energy_with_no_guest_eV": {"r²SCAN": 1.91, "PBEsol": 2.06, "RPBE": 1.84}, "log10_of_the_hop's_rate_per_s": {"100 °C": {"r²SCAN": 10.5, "PBEsol": 11.4, "RPBE": 11.0, "spread": 0.9}, "400 °C": {"r²SCAN": 11.8, "PBEsol": 12.3, "RPBE": 12.1, "spread": 0.5}}, "in_r²SCAN": {"with_no_vacancy": {"distance_from_the_site_Å": 0.1, "neighbours": {"W": {"count": 12, "shortest_Å": 2.64, "mean_Å": 2.92}}, "charge_e": -0.57, "volume_Å³": 16.7, "moment_μB": 0.0}, "at_the_start": {"neighbours": {"W": {"count": 10, "shortest_Å": 2.82, "mean_Å": 2.95}}, "charge_e": -0.39, "volume_Å³": 18.8, "moment_μB": 0.0, "atoms_near": "W 1.67 2.15 0.72; W -0.14 -2.37 -1.58; W 1.11 -0.87 2.49; W -1.34 -2.35 1.01; W -0.64 2.62 -1.06; W -0.88 0.67 -2.70; W -2.62 -1.00 -0.93; W 1.99 1.25 -1.83; W 1.56 -2.65 0.60; W 3.15 -0.27 0.34; N 2.85 -1.97 -0.79"}, "at_the_top": {"neighbours": {"W": {"count": 11, "shortest_Å": 2.8, "mean_Å": 3.08}}, "charge_e": -0.29, "volume_Å³": 18.3, "moment_μB": 0.0, "atoms_near": "W -0.19 2.38 -1.45; W 2.12 1.79 0.37; W -0.87 -2.63 0.62; W 1.52 -1.16 2.12; W -2.19 -1.29 -1.33; W 0.42 -2.31 -1.85; W -0.41 0.39 -3.06; N -3.23 0.35 -0.32; W -0.27 3.14 1.01; W 2.41 0.95 -2.17; W -2.63 2.12 0.62; W -3.11 -0.65 1.47; W -1.59 1.22 2.93"}, "moving_most_across_the_top": "the guest", "at_the_end": {"neighbours": {"W": {"count": 12, "shortest_Å": 2.82, "mean_Å": 3.01}}, "charge_e": -0.37, "volume_Å³": 17.5, "moment_μB": 0.0}, "jump_Å": 1.36, "neighbours_left_behind": 4, "other_atoms_that_moved_over_1_Å": ["W 1.1"], "band": [[0.0, 0.0], [0.0, -0.02], [0.4, 0.02], [0.7, 0.07], [0.9, 0.02], [1.2, -0.16], [1.4, -0.22]], "band's_warnings": ["neb_end_point"], "moved_with_spin": false, "rise_in_the_cell's_pressure_from_start_to_top_GPa": -0.41, "estimated_change_at_a_relaxed_volume_eV": {"barrier": -0.02}}}, {"hop": 4, "cell": 3, "between_sites_of": "W", "no_barrier": "From both sites the guest relaxed to within 1 Å of one place, so it makes no hop between them.", "no_binding": "Beside the vacancy the guest led to an arrangement that is lower for the host's own atom too, and that gain would count as binding.", "substitution_energy_eV": {"r²SCAN": 1.0, "PBEsol": 0.74, "RPBE": 1.04}, "barrier_of_the_host's_own_atom_eV": {"r²SCAN": 0.61, "PBEsol": 0.49, "RPBE": 0.56}, "vacancy's_formation_energy_with_no_guest_eV": {"r²SCAN": 2.11, "PBEsol": 2.2, "RPBE": 1.99}, "in_r²SCAN": {"with_no_vacancy": {"distance_from_the_site_Å": 0.5, "neighbours": {"N": {"count": 1, "shortest_Å": 2.35, "mean_Å": 2.35}, "W": {"count": 8, "shortest_Å": 2.59, "mean_Å": 2.83}}, "charge_e": -0.5, "volume_Å³": 18.0, "moment_μB": 0.0}, "at_the_start": {"neighbours": {"W": {"count": 10, "shortest_Å": 2.7, "mean_Å": 3.1}}, "charge_e": -0.35, "volume_Å³": 20.3, "moment_μB": 0.0, "atoms_near": "W -1.44 -0.08 2.29; W 0.70 -0.70 -2.58; W 2.12 1.90 -0.81; N 2.38 -1.43 1.19; W 0.68 -2.64 1.37; W 2.78 -1.02 -0.93; W 1.27 1.98 2.06; W -1.58 -1.84 -2.05; W -2.48 -1.97 0.51; N -1.76 2.23 -1.93; W -1.34 2.72 1.61; N 0.64 3.26 -0.99; W 3.23 0.43 1.23"}}}], "run_times": ["r²SCAN relaxations and elastic bands in our DFT code, for a hop into a vacancy, 3 runs (99 atoms): 30 to 52 s each on one H200.", "searches for lower electronic states, and single points in r²SCAN, PBEsol and RPBE, in our DFT code, 7 runs (99 to 100 atoms): 28 to 94 s each on one H200.", "a search for paths on the learned potential PET-MAD-S 1.6, 4 runs (99 atoms): 40 to 422 s each on 4 vCPUs (AMD EPYC, Intel Xeon).", "r²SCAN relaxations and elastic bands in our DFT code, for a hop into a vacancy, 4 runs (99 atoms): 231 to 636 s each on 16 vCPUs (Intel Xeon, Intel Xeon 6975P-C).", "searches for lower electronic states, and single points in r²SCAN, PBEsol and RPBE, in our DFT code, 8 runs (99 to 100 atoms): 901 to 6,856 s each on 16 vCPUs (AMD EPYC 9755, Intel Xeon, Intel Xeon 6975P-C).", "r²SCAN relaxations in our DFT code, of a guest on the host's site, 4 runs (100 atoms): 244 to 344 s each on 8 vCPUs (Intel Xeon).", "r²SCAN relaxations and elastic bands in our DFT code, for a hop into a vacancy (99 atoms): 34 s on one H100.", "r²SCAN relaxation of an element's crystal in our DFT code, 2 runs (1 atoms): 8 to 9 s each on 8 vCPUs (AMD EPYC).", "PBEsol relaxation of an element's crystal in our DFT code, 2 runs (1 atoms): 6 to 7 s each on 8 vCPUs (AMD EPYC).", "RPBE relaxation of an element's crystal in our DFT code, 2 runs (1 atoms): 7 to 8 s each on 8 vCPUs (AMD EPYC)."]}